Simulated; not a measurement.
{"formula": "La3Bi13Ti12O48", "space_group": "P1", "property": "relaxed structure and formation energy", "method": {"name": "r²SCAN", "program": "dft", "known_error": "On oxides and halides in our tests, it missed measured formation enthalpies by 0.07 eV per atom and volumes by 1% on average. Its competing phases and elements may have used any of our builds. Put on one zero, their energies agreed within 0.13 meV per atom in nine of ten, but about one magnetic run in fifty ended in another state."}, "notes": ["A learned potential took the relaxation's first steps, and DFT finished it. No distortion of lower symmetry was looked for, except any that an order of spins or orbitals brings, so the crystal may be unstable against one.", "The values with spin–orbit coupling rest on a further run, with no atom moved. All the others leave it out. In our tests on four compounds of Pb, formation energies lay 0.12 eV per atom below measured enthalpies on average without the coupling, and 0.03 below with it.", "The hull is built from a list of measured and predicted phases of these elements, in the same method. Most of those were relaxed by a learned potential and then loosely by DFT, which in a few left the potential's cell as it was.", "In our tests the cohesive energies of 22 transition metals missed by 0.4 eV per atom on average, and a compound carries its elements' errors in proportion.", "Without spin–orbit coupling, which lowers free atoms of Tl, Pb, Bi and Po, the cohesive energy is too high.", "A label such as La1 counts that element's sites, in the structure's order.", "Our list of phases has no other structure of this formula, so none was compared."], "caution": "Some of these results are doubtful; see the notes after them.", "values": {"formation_energy_eV_per_atom": -2.557, "energy_above_hull_meV_per_atom": 0, "cohesive_energy_eV_per_atom": 5.64, "band_gap_eV": 2.73, "density_g_per_cm3": 7.61, "volume_Å3_per_atom": 12.85, "magnetic_order": "none", "formation_energy_with_spin_orbit_eV_per_atom": -2.474, "band_gap_with_spin_orbit_eV": 2.69, "dimensions_of_bonding": 3, "is_polar": true, "nearest_neighbours_Å": {"Ti–O": 1.76, "Bi–O": 2.18, "La–O": 2.43}, "neighbours": {"La1, La2 and La3": "11 O at 2.43 to 3.04 Å [1 more O at 3.12 to 3.20 Å]", "Bi1, Bi2 and Bi9": "8 O at 2.25 to 2.91 Å [more O from 3.11 Å]", "Bi3, Bi4, Bi5, Bi6, Bi10, Bi11, Bi12 and Bi13": "6 O at 2.18 to 2.59 Å", "Bi7": "7 O at 2.28 to 2.71 Å [1 more O at 3.08 Å]", "Bi8": "8 O (5 at 2.26 to 2.46 and 3 at 2.79 to 2.87 Å) [3 more O at 3.13 to 3.22 Å]", "Ti1, Ti2, Ti7 and Ti8": "6 O at 1.84 to 2.07 Å [TiO₆ octahedron, uneven bonds, angles 81 to 101°]", "Ti3, Ti4, Ti5, Ti6, Ti9, Ti10, Ti11 and Ti12": "6 O (5 at 1.76 to 2.07 and 1 at 2.32 to 2.43 Å) [TiO₆ octahedron, uneven bonds, angles 73 to 107°]", "O1": "2 Ti at 1.93 and 2.32 Å and 4 La at 2.45 to 3.00 Å", "O2, O3, O26 and O27": "2 Ti (1 at 2.01 to 2.04 and 1 at 2.34 to 2.37 Å) and 2 Bi at 2.25 to 2.37 Å", "O4, O5, O6, O7, O28, O29, O30 and O31": "4 Bi at 2.18 to 2.50 Å", "O8, O10 and O14": "2 Ti at 1.88 to 2.05 Å (148 to 162° apart), 1 La at 2.47 to 2.58 Å and 1 Bi at 2.51 to 2.71 Å", "O9, O11, O33 and O35": "2 Ti at 1.92 to 2.02 Å (146 to 165° apart) and 2 La at 2.46 to 2.75 Å", "O12, O13, O18, O19, O36, O37, O42 and O44": "1 Ti at 1.76 to 1.78 Å and 2 Bi at 2.50 to 2.59 Å", "O15 and O39": "2 Ti at 1.90 to 2.05 Å (153 to 155° apart), 2 La (1 at 2.44 to 2.47 and 1 at 2.85 to 2.89 Å) and 1 Bi at 2.86 to 2.91 Å", "O16": "2 Ti at 1.84 and 2.03 Å (165° apart) and 2 Bi at 2.78 and 2.83 Å", "O17, O40 and O41": "2 Ti at 1.85 to 2.06 Å (158 to 164° apart), 2 Bi at 2.72 to 2.87 Å and 1 La at 2.80 to 2.97 Å", "O20, O21, O43 and O45": "2 Ti at 1.91 to 2.06 Å (152 to 153° apart) and 1 Bi at 2.26 to 2.29 Å", "O22, O23, O46 and O47": "2 Ti at 1.92 to 2.07 Å (145 to 146° apart) and 2 Bi at 2.41 to 2.51 Å", "O24": "2 Ti at 1.90 and 2.36 Å and 3 La (1 at 2.43, 1 at 2.68 and 1 at 2.80 Å)", "O25": "2 Ti at 1.92 and 2.38 Å, 1 Bi at 2.37 Å and 3 La (1 at 2.69, 1 at 2.79 and 1 at 3.04 Å)", "O32": "2 Ti at 1.97 and 2.01 Å (161° apart), 1 Bi at 2.28 Å and 1 La at 2.81 Å", "O34": "2 Ti at 2.00 and 2.06 Å (148° apart), 1 Bi at 2.30 Å and 1 La at 2.46 Å", "O38": "2 Ti at 1.85 and 2.07 Å (153° apart), 2 Bi at 2.59 and 2.74 Å and 1 La at 3.01 Å", "O48": "2 Ti at 1.93 and 2.43 Å, 1 Bi at 2.36 Å and 2 La at 2.46 and 2.97 Å"}, "shortest_distances_of_other_pairs_Å": {"Bi–Ti": 3.19, "La–Ti": 3.36, "La–Bi": 3.64, "Bi–Bi": 3.66, "Ti–Ti": 3.78, "La–La": 3.81}, "lowest_mixture_of_other_formulas": [{"formula": "LaBi3Ti3O12", "space_group": "Pc", "share_of_atoms": 0.5, "formation_energy_eV_per_atom": -2.646, "structure_is_from": "the Materials Project"}, {"formula": "LaBi7Ti6O24", "space_group": "P1", "share_of_atoms": 0.5, "formation_energy_eV_per_atom": -2.469, "structure_is_from": "the Materials Project"}], "energy_above_that_mixture_meV_per_atom": 0}, "structure": {"cell": {"a": 5.434, "b": 10.818, "c": 16.824, "alpha": 89.97, "beta": 80.91, "gamma": 89.84}, "sites": [["La", "1a", -0.0001, 0.0015, 0.0004], ["La", "1a", 0.0002, 0.5037, 0.002], ["La", "1a", 0.4983, 0.2551, 0.9995], ["Bi", "1a", 0.1839, 0.0069, 0.7385], ["Bi", "1a", 0.1883, 0.5075, 0.7408], ["Bi", "1a", 0.3438, 0.994, 0.4494], ["Bi", "1a", 0.346, 0.4937, 0.4497], ["Bi", "1a", 0.4209, 0.7435, 0.2966], ["Bi", "1a", 0.4227, 0.2442, 0.2957], ["Bi", "1a", 0.5306, 0.7596, 0.0143], ["Bi", "1a", 0.6866, 0.2508, 0.7387], ["Bi", "1a", 0.6869, 0.7487, 0.7402], ["Bi", "1a", 0.845, 0.2652, 0.4499], ["Bi", "1a", 0.8448, 0.7651, 0.4497], ["Bi", "1a", 0.9214, 0.0161, 0.2954], ["Bi", "1a", 0.9244, 0.5149, 0.2957], ["Ti", "1a", 0.074, 0.2541, 0.874], ["Ti", "1a", 0.0738, 0.7525, 0.8726], ["Ti", "1a", 0.1983, 0.7538, 0.6164], ["Ti", "1a", 0.1996, 0.2551, 0.6159], ["Ti", "1a", 0.4336, 0.0081, 0.1286], ["Ti", "1a", 0.4332, 0.5014, 0.1296], ["Ti", "1a", 0.5717, 0.507, 0.8752], ["Ti", "1a", 0.5748, 0.002, 0.8727], ["Ti", "1a", 0.6969, 0.0025, 0.6166], ["Ti", "1a", 0.6995, 0.5026, 0.6163], ["Ti", "1a", 0.9349, 0.2531, 0.1277], ["Ti", "1a", 0.9461, 0.7523, 0.1311], ["O", "1a", -0.0003, 0.2785, 0.9888], ["O", "1a", 0.0882, 0.7162, 0.7543], ["O", "1a", 0.0904, 0.2195, 0.7561], ["O", "1a", 0.1083, 0.1337, 0.3728], ["O", "1a", 0.1079, 0.3839, 0.373], ["O", "1a", 0.1091, 0.8837, 0.3726], ["O", "1a", 0.11, 0.6336, 0.3732], ["O", "1a", 0.1744, 0.8852, 0.1131], ["O", "1a", 0.1803, 0.3826, 0.1145], ["O", "1a", 0.2011, 0.6318, 0.0976], ["O", "1a", 0.2052, 0.1307, 0.0933], ["O", "1a", 0.2422, 0.2809, 0.5113], ["O", "1a", 0.2427, 0.7812, 0.512], ["O", "1a", 0.2446, 0.604, 0.8836], ["O", "1a", 0.2614, 0.1108, 0.892], ["O", "1a", 0.3333, 0.8638, 0.8594], ["O", "1a", 0.3489, 0.3577, 0.8616], ["O", "1a", 0.374, 0.0314, 0.2337], ["O", "1a", 0.3737, 0.527, 0.235], ["O", "1a", 0.3781, 0.6036, 0.6263], ["O", "1a", 0.3773, 0.1038, 0.6253], ["O", "1a", 0.4396, 0.8644, 0.6514], ["O", "1a", 0.4443, 0.3626, 0.65], ["O", "1a", 0.4957, 0.4793, 0.9882], ["O", "1a", 0.5155, 0.9746, 0.987], ["O", "1a", 0.5849, 0.041, 0.7551], ["O", "1a", 0.5894, 0.5359, 0.7546], ["O", "1a", 0.6073, 0.8742, 0.3729], ["O", "1a", 0.6079, 0.1242, 0.3729], ["O", "1a", 0.6084, 0.374, 0.3727], ["O", "1a", 0.6093, 0.6244, 0.3734], ["O", "1a", 0.6691, 0.8684, 0.1146], ["O", "1a", 0.6809, 0.3737, 0.114], ["O", "1a", 0.7019, 0.6255, 0.0965], ["O", "1a", 0.7037, 0.1237, 0.0949], ["O", "1a", 0.7427, 0.476, 0.5115], ["O", "1a", 0.7438, 0.9757, 0.512], ["O", "1a", 0.7487, 0.6499, 0.8856], ["O", "1a", 0.7616, 0.145, 0.8889], ["O", "1a", 0.8461, 0.398, 0.8633], ["O", "1a", 0.8453, 0.8957, 0.8531], ["O", "1a", 0.8744, 0.2257, 0.2332], ["O", "1a", 0.8778, 0.6526, 0.6259], ["O", "1a", 0.8823, 0.7293, 0.2361], ["O", "1a", 0.8781, 0.152, 0.6271], ["O", "1a", 0.9392, 0.8919, 0.6518], ["O", "1a", 0.9427, 0.392, 0.6501], ["O", "1a", 0.968, 0.7761, 0.9866]], "relaxed_in": "r²SCAN", "before_relaxation": {"source": "a guess, made by putting other elements into another crystal's structure, and relaxing or resizing it with learned potentials", "space_group": "P1", "cell": {"a": 5.438, "b": 10.828, "c": 16.825, "alpha": 90, "beta": 80.85, "gamma": 89.93}, "sites": [["La", "1a", 0, 0, 0], ["La", "1a", 0.0002, 0.5038, 0.0015], ["La", "1a", 0.498, 0.256, 0.9991], ["Bi", "1a", 0.1842, 0.006, 0.7394], ["Bi", "1a", 0.1876, 0.5066, 0.7405], ["Bi", "1a", 0.3365, 0.9929, 0.45], ["Bi", "1a", 0.3387, 0.4926, 0.4506], ["Bi", "1a", 0.413, 0.7426, 0.2965], ["Bi", "1a", 0.4138, 0.2436, 0.2955], ["Bi", "1a", 0.5269, 0.7586, 0.0131], ["Bi", "1a", 0.6857, 0.2511, 0.7392], ["Bi", "1a", 0.6871, 0.7492, 0.7416], ["Bi", "1a", 0.8374, 0.265, 0.4503], ["Bi", "1a", 0.8374, 0.7654, 0.4504], ["Bi", "1a", 0.9131, 0.0164, 0.2952], ["Bi", "1a", 0.9153, 0.515, 0.296], ["Ti", "1a", 0.074, 0.2538, 0.8737], ["Ti", "1a", 0.0743, 0.7522, 0.8727], ["Ti", "1a", 0.1988, 0.7541, 0.617], ["Ti", "1a", 0.1996, 0.2544, 0.6164], ["Ti", "1a", 0.4345, 0.0074, 0.1278], ["Ti", "1a", 0.4338, 0.502, 0.1292], ["Ti", "1a", 0.5719, 0.5068, 0.8746], ["Ti", "1a", 0.5749, 0.0022, 0.8726], ["Ti", "1a", 0.6977, 0.0022, 0.6171], ["Ti", "1a", 0.7001, 0.5028, 0.6168], ["Ti", "1a", 0.9357, 0.2525, 0.127], ["Ti", "1a", 0.9449, 0.7522, 0.1303], ["O", "1a", 0.0021, 0.2797, 0.9886], ["O", "1a", 0.0882, 0.7169, 0.7542], ["O", "1a", 0.0893, 0.2197, 0.7564], ["O", "1a", 0.1028, 0.1335, 0.3727], ["O", "1a", 0.1029, 0.3834, 0.3733], ["O", "1a", 0.1033, 0.8834, 0.3729], ["O", "1a", 0.104, 0.6332, 0.3734], ["O", "1a", 0.1748, 0.885, 0.1131], ["O", "1a", 0.183, 0.3819, 0.1141], ["O", "1a", 0.201, 0.6316, 0.0966], ["O", "1a", 0.2055, 0.1303, 0.0923], ["O", "1a", 0.2431, 0.282, 0.5119], ["O", "1a", 0.2426, 0.783, 0.5127], ["O", "1a", 0.2449, 0.605, 0.884], ["O", "1a", 0.2614, 0.1114, 0.8916], ["O", "1a", 0.3332, 0.8644, 0.858], ["O", "1a", 0.3474, 0.3586, 0.861], ["O", "1a", 0.3749, 0.0326, 0.2329], ["O", "1a", 0.3746, 0.528, 0.2345], ["O", "1a", 0.3813, 0.6049, 0.6264], ["O", "1a", 0.3818, 0.1054, 0.6257], ["O", "1a", 0.4393, 0.8654, 0.6525], ["O", "1a", 0.4421, 0.3637, 0.6515], ["O", "1a", 0.495, 0.4798, 0.9879], ["O", "1a", 0.5128, 0.9742, 0.9867], ["O", "1a", 0.586, 0.0412, 0.7553], ["O", "1a", 0.5892, 0.5361, 0.7547], ["O", "1a", 0.6019, 0.8741, 0.3733], ["O", "1a", 0.6026, 0.1244, 0.3728], ["O", "1a", 0.6035, 0.3741, 0.3732], ["O", "1a", 0.6036, 0.6244, 0.3734], ["O", "1a", 0.6716, 0.8698, 0.1139], ["O", "1a", 0.6837, 0.3749, 0.1132], ["O", "1a", 0.7021, 0.6262, 0.0953], ["O", "1a", 0.7038, 0.1247, 0.0935], ["O", "1a", 0.7419, 0.4745, 0.5122], ["O", "1a", 0.744, 0.9741, 0.5125], ["O", "1a", 0.7487, 0.6501, 0.8852], ["O", "1a", 0.7622, 0.1446, 0.8893], ["O", "1a", 0.8439, 0.3977, 0.8634], ["O", "1a", 0.8437, 0.8955, 0.8529], ["O", "1a", 0.8759, 0.2248, 0.2325], ["O", "1a", 0.8814, 0.6515, 0.626], ["O", "1a", 0.8809, 0.7281, 0.2351], ["O", "1a", 0.8821, 0.1511, 0.6272], ["O", "1a", 0.9395, 0.892, 0.6527], ["O", "1a", 0.9418, 0.3917, 0.651], ["O", "1a", 0.9725, 0.7769, 0.9863]]}}, "notes_on_the_results": {"notes": ["Through its 11 O, La1 shares faces with 2 La, 1 Bi and 6 Ti, edges with 2 Bi and 2 Ti, and corners with 4 La and 2 Bi. Through its 11 O, La2 shares faces with 2 La, 1 Bi and 6 Ti, edges with 1 Bi and 2 Ti, and corners with 4 La and 3 Bi. Through its 11 O, La3 shares faces with 4 La and 6 Ti, edges with 1 Bi and 2 Ti, and corners with 2 La and 3 Bi. Through its 6 to 8 O, each Bi shares faces with 0 to 2 La and 0 to 2 Ti, edges with 0 to 1 La, 0 to 6 Bi and 0 to 4 Ti, and corners with 0 to 2 La, 1 to 3 Bi and 2 Ti. Through its 6 O, each Ti shares faces with 0 to 4 La and 0 to 1 Bi, edges with 0 to 2 La and 0 to 3 Bi, and corners with 1 to 3 Bi and 5 to 6 Ti (Ti–O–Ti 145 to 165°).", "The formation energy is relative to double hcp La, rhombohedral Bi, ω-Ti (lower in r²SCAN than its usual form) and O₂ molecules.", "The relaxed crystal is itself among the listed phases, one built by analogy with a form of Nd₃Bi₁₃Ti₁₂O₄₈.", "No moments survive from a start with parallel spins.", "Whether the band gap is direct is left open, since the calculated cell is nearly 2 copies of a smaller one, whose bands it folds together.", "Without spin–orbit coupling, a wide gap in r²SCAN of an oxide of Bi is typically within about 10% of the measured edge of absorption."]}, "run_times": {"relaxation_and_ground_state": ["The learned potential PET-MAD, first guess at the structure, which DFT may not use (76 atoms): 38 s on 4 vCPUs (AMD EPYC).", "r²SCAN single point, 3 runs (76 atoms): from 17 s (6 k-points) to 2.2 min (42 k-points) on 16 vCPUs (Intel Xeon), summing to 4.3 min.", "r²SCAN relaxation (76 atoms, 16 k-points, 10 steps): 85 s on 16 vCPUs (AMD EPYC).", "r²SCAN single point with band energies, 2 runs (76 atoms, 16 k-points): 2.0 min (bands at 42 k-points) and 2.7 min (bands at 43 k-points) on 16 vCPUs (Intel Xeon).", "r²SCAN+SOC single point with band energies (76 atoms, 6 k-points, bands at 12 k-points): 2.4 min on 16 vCPUs (AMD EPYC).", "Together these used 3.5 vCPU-hours."]}}